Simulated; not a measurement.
{"formula": "InN", "space_group": "F-43m", "property": "point defect", "of": {"defect": "S on N's site"}, "method": {"name": "r²SCAN supercell at one k-point, searched from several starting structures in PBEsol, relaxed in VASP, given its energies by single points in our DFT code, corrected for its size, and set against HSE06's band edges", "program": "VASP 6.6.1 for the supercells' structures, with our DFT code for their energies, our DFT code for the band edges and the permittivity, and pydefect 0.10.1 for the correction", "known_error": "Twenty donors' levels were 0.15 eV from measured ones on average, but the seven deeper than 0.1 eV were 0.4 off and the worst 1.4; formation energies were 0.5 eV off for Schottky and Frenkel pairs, nearly all in halides, and a like calculation of neutral oxygen vacancies was 0.8 eV off; those tests had no host whose gap r²SCAN closes. All those tests but the oxygen vacancies' had VASP's energies for the supercells, and not our DFT code's. The cells weren't relaxed again in our DFT code, which would usually change the energies only slightly."}, "caution": "Some of these results are doubtful; see the notes after them.", "values": {"host_band_gap_eV": 0.47, "stable_charges": [1, 0], "further_charges_may_be_stable": true, "transition_levels": [{"charges": "+1/0", "above_valence_band_eV": 0.46, "below_conduction_band_eV": 0.01, "kind": "shallow donor"}], "formation_energy_with_fermi_level_at_valence_band_top_eV": {"+1": -0.75, "0": -0.28}, "formation_energy_with_fermi_level_in_mid_gap_eV": -0.51, "growth_for_these_energies": {"chemical_potentials_from_elements_at_0_K_eV": {"S": -1.4, "N": -0.17}, "in_equilibrium_with": ["elemental In", "solid InS from the Materials Project"]}}, "structure": {"cell": {"a": 4.999}, "sites": [["In", "4a", 0, 0, 0], ["N", "4c", 0.25, 0.25, 0.25]], "relaxed_in": "r²SCAN", "starting_structure": "a calculated one from the Open Quantum Materials Database"}, "ground_state": {"method": "r²SCAN", "program": "our DFT code", "energy_above_hull_meV_per_atom": 13, "magnetic_order": "none"}, "notes_on_the_results": {"notes": ["Its formation energy is below zero at every Fermi level, so either the crystal takes up this defect in bulk, or a competing phase that would limit it isn't listed.", "Charges from +1 to −1 were calculated, in a supercell of 54 atoms whose images lie 10.6 Å apart. There, at one mean-value k-point, away from Γ, VASP relaxed nine defect structures with PBEsol, and then, with r²SCAN, the best at each charge that the defect held. A relaxation stops, often at its first step in the second functional, once it is predicted to gain under 4 meV more in the first or 8 meV in the second, and that gain is counted. One that runs out of steps may have up to 50 meV left. The size correction (after Kumagai and Oba) uses a static permittivity of 12.7, from our DFT code's perturbation theory with r²SCAN. That functional gives this crystal next to no gap, so the permittivity is a rough one, from a coarse k-mesh that avoids the points of high symmetry, and with the response to a field in HSE06.", "Aligned by the mean electrostatic potential, HSE06's valence-band top lies 0.46 eV below r²SCAN's, and its conduction-band bottom level with r²SCAN's, whose gap is 0.00 eV with the supercell's settings. Since its bands meet or nearly do, r²SCAN's edges needn't be the same states as HSE06's, so whatever rests on them is rough. Unless it is said below, a deep level stays put while those edges move, so its depth changes by that edge's shift.", "The formation energies and levels are from single points in our DFT code with r²SCAN, at the same k-point, on the structures that VASP relaxed: the perfect cell's and the defect's at a charge of +1. The elements' energies are our DFT code's too, as the chemical potentials are. The structures, the spins, the orbitals that decide which states count and the band masses are VASP's. So are r²SCAN's own gap and band edges above.", "The level (+1/0) is shallow: no deeper state of its electron was found by a search that began in PBEsol, and a hydrogen-like model with a calculated band mass of 0.065 free-electron masses binds it by under 0.01 eV.", "At a charge of +1, it has 4 In at 2.46 Å, where N had 4 In at 2.16 Å.", "By these energies the crystal can't form from N₂ at 1000 K and 1 bar (−1.03 eV for N), so the growth that needs the least of that gas is taken, whether or not it is the best.", "At a charge of −1 the extra electrons spread widely from each of the search's usual starting structures that settled in PBEsol, whose conduction band lies too low. So three distorted starting structures were relaxed again at a k-point where that band lies 0.83 eV higher. None gave a settled structure with those electrons localised in the gap. A DX centre isn't ruled out.", "The supercell's shape and volume were held, and the strain around this S reaches its images, so the formation energies may be too high or too low.", "With so narrow a gap in r²SCAN the bands are far from parabolic, so the band mass is rough, and so is a shallow level's depth. Only the nearest neighbours are listed, so longer bonds may be left out.", "The remaining notes are on the crystal's structure and ground state.", "The crystal lies 13 meV per atom above another structure of this formula, a measured one (COD 1010169) in space group P6_3mc.", "The ground state's bands, in r²SCAN, touch or overlap only slightly, and that functional can close a real gap."]}, "run_times": {"this_property": ["Our DFT code, r²SCAN single point, 4 runs: from 3 s (2 atoms, 7×7×7 k-mesh) to 28 s (54 atoms, 1 k-point, charged cell) on 4 vCPUs, summing to 48 s.", "Our DFT code, HSE06 single point (2 atoms, 8×8×8 k-mesh): 4 s on 16 vCPUs (AMD EPYC).", "Our DFT code, HSE06 single point with band energies (2 atoms, 8×8×8 k-mesh, bands at 2 k-points): 9 s on 16 vCPUs (AMD EPYC).", "Our DFT code, r²SCAN single point with band energies (2 atoms, 8×8×8 k-mesh, bands at 4 k-points): 4 s on 4 vCPUs (AMD EPYC).", "Our DFT code, r²SCAN DFPT permittivity and Born charges with their ground state, stopped by an error (2 atoms, 6×6×6 k-mesh): 2 s on 16 vCPUs (AMD EPYC).", "Our DFT code, HSE06 DFPT permittivity and Born charges with their ground state (2 atoms, 6×6×6 k-mesh): 2.7 min on 16 vCPUs (Intel Xeon).", "Our DFT code, r²SCAN DFPT Γ-point phonons with their ground state (2 atoms, 6×6×6 k-mesh): 13 s on 4 vCPUs (AMD EPYC).", "pydefect, finite-size charge corrections, 8 runs: 2 s each on 4 vCPUs, summing to 16 s.", "Its runs, timed or not, include those on the perfect crystal, and any on an element, but not those behind its hull of competing phases."]}}